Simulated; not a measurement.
{"material": "amorphous SiO₂/largely crystalline HfO₂ with an oxide layer of 50% Tb and 50% Ti", "family": "dipole layers between amorphous silica and largely crystalline hafnia", "design": {"dopant": "Tb", "codopant": "Ti", "share": 50}, "added_cations_1e14_per_cm2": {"Tb": 3.63, "Ti": 3.63}, "method": "Learned potentials made this structure. NEP89 quenched the two films, and PET-MAD relaxed them, and then, with every mass set to 25 u, melted the middle of the stack at 5000 K, held it at 3200 K for 4.5 ps, cooled it to 1400 K in 9 ps and then to 100 K, and relaxed it. r²SCAN in our DFT code at 500 eV (PAW, Γ point, dipole correction) then relaxed it for up to 12 steps, towards 0.12 eV/Å. Atoms tagged 0 stayed where the potentials put them, and those tagged 2 moved as one body. The undoped stacks' and crystalline oxides' values were calculated beforehand in our DFT code, with the same PAW files. A threshold shift is the vacuum step of a blank, which is the same stack with a layer of HfO₂, less this stack's. The learned potential is poor for open 4f shells, so it melted Y in place of Tb, and only the DFT relaxation tells the two apart. There Tb is trivalent, with its 4f electrons held in the core, so their levels are left out of the gap.", "check_against_measurements": "This method missed its check: for six elements, differences between mean shifts were 0.32 V off, where 0.25 was allowed and predicting no change gives 0.44. That supports a large change's direction, and not its size. The other quantities are unchecked. No measured shift was compared for Tb. Measured with Ti alone, in other stacks: about +0.25 V for 1 nm of its oxide (Maeng et al., Applied Physics Letters 96, 082905, 2010).", "limits": "There is no silicon channel, gate metal or fixed charge, and the layer was put at the interface by hand. The potentials have no explicit long-range electrostatics. PET-MAD's energies favour large dipoles more than r²SCAN's do, so it probably exaggerates differences between layers. The slab's free faces can set its gap. The melt's height is fixed by an assumed volume for each oxide, which the added thickness mostly repeats.", "note": "This is one small glass. Its step scatters from glass to glass by 0.6 to 1.2 V, depending on the layer, so only the mean of many is a prediction. A state's shares are as our DFT code divides it among the atoms, and another division would give other shares.", "caution": "Some of these results are doubtful; see the notes after them.", "zero_of_the_shifts": "The blank only adds HfO₂ to HfO₂, which should shift nothing, yet its vacuum step lies 0.26 ± 0.05 V from that of the stack with no layer, for an unknown cause. So the zero of these shifts is unsure by about that much, and those from the blank were mostly more negative than the measured ones. This layer's mean shift is negative from the blank and positive from the stack with no layer, so the calculation doesn't show which way it moves a threshold.", "threshold_shift_of_all_cells_V": {"mean": -0.234, "standard_error": 0.068, "cells": 128, "mean_from_the_stack_with_no_layer": 0.031}, "r2SCAN": {"vacuum_step_hafnia_less_silica_eV": -2.004, "slab_gap_eV": 3.52, "highest_filled_state_shares": {"Si": 0.02, "O": 0.96, "Hf": 0.01, "Ti": 0.01, "Tb": 0.0}, "lowest_empty_state_shares": {"Si": 0.0, "O": 0.22, "Hf": 0.07, "Ti": 0.7, "Tb": 0.0}, "threshold_shift_V": 0.225, "largest_force_left_eV_per_angstrom": 0.109, "dopants": {"Tb": {"effective_coordination_number": 5.29, "oxygen_bond_angstrom": 2.261, "share_of_its_oxygens_on_Si": 0.37, "share_of_its_oxygens_on_Hf": 0.68}, "Ti": {"effective_coordination_number": 4.23, "oxygen_bond_angstrom": 1.858, "share_of_its_oxygens_on_Si": 0.35, "share_of_its_oxygens_on_Hf": 0.47}}, "Si_O_Si_bridges": 41, "oxygens_on_one_Si": 14, "O_O_bonds": 0}, "structure_from_the_learned_potentials": {"cell_angstrom": [10.5, 10.5, 29.0], "elements": "Si O O Si O O O O O O O O O O Si O O O O Si O Si O Si O O O Si O O Si O Si Si O O O O O Si O O Si Si Si Si Si O O O O O O Si Si O O O Si Si Si Si O O O O O O Si Si O O O O O Hf O O Hf Hf O O O Hf Hf O Hf O Hf O O Hf O O O O O O O O O O Hf Hf O Hf O Hf Hf Hf O O Hf O O O O O O O O Hf O O O O O O Hf O O Hf O Hf Hf O Hf O Hf Hf Hf O O O Ti O O O Ti O O O O Tb Tb O O Tb O Ti Ti O O O O Tb", "tags": "0110000011001011011111110101001001100110111010111110011011000011000001101222211212122212221112222212212111211111211122111211212112221111222121221111111111111111111111", "positions_angstrom": [[5.218, 5.362, 7.949], [9.835, 6.172, 9.96], [7.895, 4.407, 9.665], [4.324, 3.213, 6.06], [1.137, 1.319, 5.876], [6.629, 0.207, 6.079], [0.399, 10.289, 8.03], [4.559, 6.758, 7.39], [2.476, 3.324, 10.175], [1.291, 1.542, 11.649], [2.836, 3.386, 5.419], [2.194, 7.564, 6.606], [0.901, 8.198, 9.832], [7.838, 1.337, 8.196], [1.537, 3.918, 9.018], [7.123, 6.188, 11.528], [4.456, 1.588, 6.189], [8.984, 9.563, 9.437], [4.962, 7.952, 13.039], [7.61, 0.776, 12.394], [5.474, 5.425, 9.524], [4.095, 10.08, 9.355], [3.018, 0.734, 9.747], [6.664, 5.015, 10.568], [0.028, 6.51, 5.458], [10.152, 3.59, 12.066], [10.154, 7.907, 7.611], [0.912, 6.576, 10.125], [5.563, 3.87, 5.184], [4.366, 4.037, 7.483], [0.53, 1.452, 15.437], [4.326, 9.26, 6.238], [7.028, 4.199, 5.886], [9.342, 4.894, 9.093], [7.456, 10.005, 13.4], [3.38, 8.829, 8.602], [7.637, 2.713, 6.094], [4.636, 9.484, 10.774], [7.348, 0.562, 10.792], [1.472, 2.885, 6.155], [1.487, 6.408, 11.609], [4.03, 2.025, 11.753], [4.135, 9.193, 12.306], [0.607, 7.782, 6.288], [4.681, 4.263, 15.256], [0.201, 0.11, 6.409], [10.217, 2.019, 11.581], [5.872, 4.005, 11.643], [1.848, 8.144, 15.159], [10.468, 2.082, 16.867], [2.57, 8.826, 12.444], [1.792, 2.91, 7.746], [9.182, 0.542, 6.098], [5.229, 2.769, 12.527], [8.441, 0.616, 9.568], [9.522, 5.233, 7.507], [7.357, 3.254, 16.878], [10.455, 3.74, 9.321], [10.381, 8.952, 8.843], [7.81, 1.194, 6.594], [5.103, 0.162, 6.631], [3.623, 8.076, 7.177], [1.74, 5.568, 9.069], [9.652, 1.534, 10.135], [5.194, 0.178, 8.238], [0.514, 9.245, 5.574], [6.644, 5.122, 7.181], [0.252, 3.848, 5.682], [9.777, 5.136, 5.92], [2.69, 1.873, 10.856], [10.336, 8.174, 13.115], [8.309, 4.967, 5.198], [0.336, 1.718, 19.944], [5.528, 8.468, 21.991], [5.529, 5.749, 21.806], [2.031, 7.003, 23.388], [2.03, 5.75, 21.806], [9.419, 7.812, 16.844], [9.098, 5.799, 19.713], [5.526, 1.748, 23.38], [7.386, 9.957, 20.28], [3.776, 0.455, 23.745], [5.726, 8.778, 18.62], [7.277, 9.586, 22.277], [0.278, 4.34, 22.294], [2.025, 3.223, 21.998], [5.826, 9.234, 14.543], [7.274, 2.895, 23.814], [9.025, 1.748, 23.382], [9.028, 3.226, 22.001], [1.943, 0.67, 15.401], [7.501, 8.468, 17.742], [4.91, 2.138, 19.151], [7.277, 8.15, 23.81], [2.021, 0.499, 21.793], [9.032, 5.754, 21.813], [9.024, 0.501, 21.794], [2.03, 8.47, 21.99], [7.122, 7.569, 14.591], [0.276, 2.894, 23.816], [5.526, 0.497, 21.792], [5.371, 4.662, 18.484], [3.778, 4.338, 22.287], [1.943, 0.478, 19.609], [0.19, 7.072, 19.714], [5.768, 6.384, 19.441], [3.779, 8.151, 23.809], [2.105, 5.994, 19.582], [6.732, 3.112, 18.765], [0.336, 3.214, 18.566], [7.762, 7.29, 19.566], [3.356, 4.321, 20.082], [5.529, 7.002, 23.389], [9.334, 4.906, 17.885], [3.901, 6.866, 19.671], [3.677, 10.055, 20.124], [7.274, 0.453, 23.749], [3.781, 5.706, 23.761], [9.122, 9.976, 18.094], [1.74, 9.888, 17.811], [0.294, 4.535, 20.159], [3.779, 9.586, 22.273], [7.33, 4.616, 20.118], [4.655, 10.338, 13.327], [7.279, 5.706, 23.767], [7.23, 9.75, 16.109], [9.029, 8.472, 21.999], [0.286, 9.73, 20.059], [9.041, 0.643, 19.743], [5.528, 3.222, 21.995], [0.286, 5.707, 23.77], [2.025, 1.748, 23.381], [1.062, 5.713, 14.134], [5.578, 0.046, 19.586], [7.881, 5.139, 16.339], [6.837, 6.585, 17.352], [0.28, 9.588, 22.275], [0.273, 0.453, 23.75], [9.031, 7.005, 23.395], [0.274, 8.472, 18.263], [7.278, 4.34, 22.292], [6.248, 4.759, 15.165], [3.776, 2.896, 23.81], [0.283, 8.151, 23.809], [1.422, 7.522, 13.114], [6.528, 1.877, 12.913], [6.95, 1.021, 18.41], [1.904, 4.64, 17.961], [3.682, 3.452, 18.47], [4.318, 9.388, 15.937], [4.075, 3.511, 16.546], [2.292, 2.156, 18.521], [8.782, 2.51, 18.986], [9.026, 8.807, 14.665], [2.099, 6.027, 16.064], [0.612, 2.801, 14.523], [1.848, 7.257, 17.848], [6.077, 6.148, 13.357], [9.814, 0.38, 15.175], [2.562, 9.575, 16.057], [10.447, 4.301, 13.748], [9.158, 1.276, 12.599], [9.008, 4.852, 14.714], [3.924, 5.681, 15.002], [4.569, 3.391, 13.869], [8.308, 1.19, 16.656]]}, "structure_after_r2SCAN": {"cell_angstrom": [10.5, 10.5, 29.0], "elements": "Si O O Si O O O O O O O O O O Si O O O O Si O Si O Si O O O Si O O Si O Si Si O O O O O Si O O Si Si Si Si Si O O O O O O Si Si O O O Si Si Si Si O O O O O O Si Si O O O O O Hf O O Hf Hf O O O Hf Hf O Hf O Hf O O Hf O O O O O O O O O O Hf Hf O Hf O Hf Hf Hf O O Hf O O O O O O O O Hf O O O O O O Hf O O Hf O Hf Hf O Hf O Hf Hf Hf O O O Ti O O O Ti O O O O Tb Tb O O Tb O Ti Ti O O O O Tb", "tags": "0110000011001011011111110101001001100110111010111110011011000011000001101222211212122212221112222212212111211111211122111211212112221111222121221111111111111111111111", "positions_angstrom": [[5.218, 5.362, 7.949], [9.904, 6.148, 9.969], [7.947, 4.368, 9.621], [4.324, 3.213, 6.06], [1.137, 1.319, 5.876], [6.629, 0.207, 6.079], [0.399, 10.289, 8.03], [4.559, 6.758, 7.39], [2.538, 3.344, 10.151], [1.368, 1.54, 11.604], [2.836, 3.386, 5.419], [2.194, 7.564, 6.606], [0.918, 8.201, 9.818], [7.838, 1.337, 8.196], [1.582, 3.93, 8.997], [7.186, 6.199, 11.397], [4.456, 1.588, 6.189], [8.983, 9.549, 9.435], [5.131, 7.953, 12.948], [7.72, 0.772, 12.358], [5.476, 5.38, 9.521], [4.108, 10.079, 9.336], [3.027, 0.729, 9.703], [6.718, 4.984, 10.502], [0.028, 6.51, 5.458], [10.253, 3.595, 11.97], [10.154, 7.907, 7.611], [0.978, 6.574, 10.063], [5.563, 3.87, 5.184], [4.366, 4.037, 7.483], [0.799, 1.346, 15.263], [4.326, 9.26, 6.238], [7.028, 4.199, 5.886], [9.392, 4.884, 9.086], [7.631, 9.983, 13.342], [3.38, 8.829, 8.602], [7.637, 2.713, 6.094], [4.711, 9.524, 10.74], [7.403, 0.576, 10.775], [1.472, 2.885, 6.155], [1.674, 6.366, 11.493], [4.129, 1.994, 11.663], [4.268, 9.198, 12.274], [0.607, 7.782, 6.288], [4.904, 4.221, 15.115], [0.201, 0.11, 6.409], [10.3, 2.017, 11.507], [5.991, 3.962, 11.603], [2.02, 8.028, 15.061], [10.77, 1.956, 16.709], [2.712, 8.804, 12.422], [1.792, 2.91, 7.746], [9.182, 0.542, 6.098], [5.336, 2.715, 12.448], [8.473, 0.614, 9.54], [9.522, 5.233, 7.507], [7.609, 3.12, 16.743], [10.508, 3.737, 9.318], [10.381, 8.952, 8.843], [7.81, 1.194, 6.594], [5.103, 0.162, 6.631], [3.623, 8.076, 7.177], [1.778, 5.576, 8.982], [9.713, 1.512, 10.082], [5.194, 0.178, 8.238], [0.514, 9.245, 5.574], [6.644, 5.122, 7.181], [0.252, 3.848, 5.682], [9.777, 5.136, 5.92], [2.758, 1.881, 10.802], [10.49, 8.018, 12.958], [8.309, 4.967, 5.198], [0.62, 1.553, 19.787], [5.822, 8.315, 21.824], [5.824, 5.596, 21.64], [2.326, 6.85, 23.222], [2.325, 5.597, 21.64], [9.651, 7.646, 16.694], [9.377, 5.654, 19.559], [5.82, 1.595, 23.213], [7.676, 9.794, 20.105], [4.071, 0.302, 23.578], [5.991, 8.616, 18.485], [7.572, 9.432, 22.11], [0.573, 4.188, 22.127], [2.32, 3.07, 21.831], [6.025, 9.191, 14.47], [7.569, 2.742, 23.647], [9.319, 1.595, 23.216], [9.322, 3.073, 21.835], [2.222, 0.588, 15.222], [7.768, 8.346, 17.61], [5.17, 1.982, 18.963], [7.572, 7.996, 23.644], [2.316, 0.346, 21.626], [9.326, 5.601, 21.646], [9.319, 0.348, 21.627], [2.324, 8.317, 21.823], [7.308, 7.518, 14.497], [0.57, 2.741, 23.649], [5.821, 0.344, 21.626], [5.667, 4.486, 18.349], [4.072, 4.185, 22.12], [2.226, 0.317, 19.434], [0.463, 6.924, 19.546], [6.053, 6.239, 19.247], [4.074, 7.998, 23.642], [2.376, 5.857, 19.432], [7.015, 2.951, 18.631], [0.62, 3.056, 18.419], [8.044, 7.144, 19.417], [3.637, 4.172, 19.932], [5.823, 6.848, 23.222], [9.582, 4.754, 17.739], [4.183, 6.695, 19.492], [3.956, 9.908, 19.961], [7.569, 0.3, 23.583], [4.076, 5.553, 23.595], [9.406, 9.828, 17.918], [1.975, 9.76, 17.632], [0.566, 4.382, 20.007], [4.073, 9.433, 22.106], [7.64, 4.445, 19.965], [4.788, 10.315, 13.327], [7.573, 5.554, 23.6], [7.456, 9.655, 16.017], [9.323, 8.319, 21.832], [0.574, 9.566, 19.887], [9.34, 0.467, 19.582], [5.823, 3.069, 21.828], [0.58, 5.554, 23.603], [2.319, 1.595, 23.214], [1.322, 5.621, 14.01], [5.853, -0.109, 19.427], [8.123, 5.009, 16.217], [7.075, 6.45, 17.23], [0.574, 9.435, 22.108], [0.568, 0.3, 23.583], [9.325, 6.852, 23.228], [0.545, 8.309, 18.083], [7.572, 4.187, 22.125], [6.485, 4.628, 15.044], [4.07, 2.742, 23.644], [0.577, 7.998, 23.642], [1.599, 7.435, 13.015], [6.627, 1.844, 12.898], [7.213, 0.87, 18.263], [2.146, 4.502, 17.843], [3.947, 3.319, 18.331], [4.538, 9.233, 15.893], [4.206, 3.568, 16.405], [2.575, 2.007, 18.381], [9.071, 2.316, 18.788], [9.239, 8.705, 14.536], [2.4, 5.863, 15.93], [0.82, 2.709, 14.363], [2.133, 7.118, 17.708], [6.217, 6.12, 13.271], [10.096, 0.261, 15.011], [2.787, 9.473, 15.888], [10.665, 4.242, 13.632], [9.252, 1.305, 12.554], [9.246, 4.811, 14.598], [4.228, 5.674, 14.79], [4.669, 3.306, 13.793], [8.584, 1.083, 16.517]]}, "notes_on_the_results": {"known_limit": "Where our DFT code holds a lanthanide's 4f shell in the core, it uses pslibrary's PAW files with an added f projector. That projector was set by agreement with VASP, so a repeat in VASP isn't wholly independent. "}, "run_times": ["melt and quench of 2 cells with the learned potential PET-MAD, 64 runs (166 atoms): 2,041 to 7,983 s each on 4 vCPUs (AMD EPYC, Intel Xeon).", "r²SCAN relaxation in our DFT code, 128 runs (166 atoms): 125 to 1,268 s each on 16 vCPUs (AMD EPYC, Intel Xeon).", "HSE06 single point in our DFT code, 4 runs (166 atoms): 578 to 921 s each on 16 vCPUs (AMD EPYC, Intel Xeon)."]}